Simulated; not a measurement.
{"formula": "Al2SiO4(OH)2", "space_group": "Pnma", "property": "relaxed structure and ground state", "method": {"name": "AM05", "program": "VASP 6.6.1", "in_general": "The crystal is relaxed with density functional theory in VASP, a plane-wave PAW code, using AM05, a GGA functional, with spin. DFT starts from a learned potential's guess (PET-MAD or PET-OMat) where that lies near the starting structure, and from the starting structure too where the guess goes far. A few collinear magnetic orders are tried wherever a moment survives, and the relaxation keeps the starting symmetry unless such an order lowers it. All this is at 0 K, for perfectly ordered crystals, without zero-point energy, spin–orbit coupling, a Hubbard U or long-range dispersion forces. VASP gives the energies, forces and stresses, and our own optimiser moves the atoms and the cell, with the stress corrected for the finite cutoff.", "caveats": ["The real crystal has each H in one of two places at random. This is an ordered model of it."]}, "structure": {"cell": {"a": 8.989, "b": 8.569, "c": 4.678}, "sites": [["Al", "8d", 0.1302, 0.0806, 0.0966], ["H", "8d", 0.22, 0.1348, 0.5584], ["Si", "4c", 0.4393, 0.25, 0.8969], ["O", "4c", 0.0303, 0.25, 0.2961], ["O", "4c", 0.2541, 0.25, 0.9293], ["O", "8d", 0.0073, 0.5949, 0.2116], ["O", "8d", 0.2487, 0.5625, 0.909]], "relaxed_in": "AM05", "starting_structure": "a calculated one from the Open Quantum Materials Database", "before_relaxation": {"space_group": "Pnma", "cell": {"a": 8.948, "b": 8.479, "c": 4.662}, "sites": [["Al", "8d", 0.1298, 0.0802, 0.0974], ["H", "8d", 0.2211, 0.1383, 0.5615], ["Si", "4c", 0.4392, 0.25, 0.9004], ["O", "4c", 0.0276, 0.25, 0.2897], ["O", "4c", 0.2531, 0.25, 0.9283], ["O", "8d", 0.0061, 0.5933, 0.2162], ["O", "8d", 0.2482, 0.5652, 0.9115]]}}, "values": {"volume_Å3_per_atom": 8.19, "density_g_per_cm3": 3.32, "band_gap_eV": 5.36, "least_direct_gap_eV": 5.36, "magnetic_order": "none"}, "notes_on_the_results": {"notes": ["Relaxed Al₂SiO₄(OH)₂: space group Pnma, 44 atoms in the primitive cell, 8.19 Å³ per atom, 3.32 g/cm³", "Neighbours: Al has 6 O at 1.83 to 1.99 Å [AlO₆ octahedron, angles 84 to 100°]. H has 1 O at 0.98 Å, and faces 1 O at 2.02 Å (O–H···O 152°). Si has 4 O (1 at 1.65, 2 at 1.66 and 1 at 1.67 Å) [SiO₄ tetrahedron, angles 107 to 114°]. O1, O2 and O3 have 1 Si at 1.65 to 1.67 Å and 2 Al at 1.90 to 1.99 Å. O4 has 1 H at 0.98 Å and 2 Al at 1.83 and 1.85 Å (Al–O–Al 141°). The shortest Al–Al distance is 2.86 Å and Al–Si 3.22 Å.", "Elemental O couldn't be calculated in AM05, so there is no formation energy.", "Magnetism: no moments survive from a start with parallel spins.", "Band gap (AM05): 5.36 eV, direct, at Γ."]}, "run_times": {"this_calculation": ["The learned potential PET-MAD, first guess at the structure, which DFT may not use (44 atoms): 22 s on 4 vCPUs (AMD EPYC).", "VASP, AM05 single point, 2 runs (44 atoms): 85 s (16 k-points, spin-polarised, light settings) and 3.1 min (60 k-points) on 32 vCPUs (AMD EPYC).", "The learned potential PET-OMat, finite-difference Hessian to precondition DFT's relaxation (44 atoms): 14 s on 4 vCPUs (Intel Xeon).", "VASP, AM05 relaxation (44 atoms, 16 k-points, 5 steps): 4.2 min on 32 vCPUs (AMD EPYC).", "VASP, AM05 single point with band energies (44 atoms, 24 k-points, bands at 62 k-points): 5.0 min on 32 vCPUs (AMD EPYC).", "Together these used 7.3 vCPU-hours."]}}